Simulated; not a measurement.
{"formula": "Be2SnGeAs4", "space_group": "I-4", "property": "point defect", "of": {"defect": "Dy on Sn's site"}, "method": {"name": "HSE06 supercell at one k-point, with the atoms held where r²SCAN left them after a search in PBEsol, and corrected for its size, with the 4f electrons of Dy held in the core, as many as Dy³⁺ has", "program": "VASP 6.6.1, with our DFT code for the band gap and the permittivities, and pydefect 0.10.1 for the correction", "known_error": "This sort of defect wasn't checked systematically, but donors' levels deeper than 0.1 eV were 0.3 eV from measured ones on average, and anion vacancies' 0.5 eV; any level at which the 4f shell of Dy gains or loses an electron is missing, and so is any charge that needs one."}, "notes": ["Charges from +1 to −1 were calculated, in a supercell of 48 atoms whose images lie 10.3 Å apart. There, at one mean-value k-point, away from Γ, VASP relaxed eight defect structures with PBEsol, and then, with r²SCAN, the best at each charge that the defect held. A relaxation stops, often at its first step in the second functional, once it is predicted to gain under 4 meV more in the first or 8 meV in the second, and that gain is counted. One that runs out of steps may have up to 50 meV left. The size correction (after Kumagai and Oba) uses a static permittivity of 12.8 to 12.9 by axis.", "The 4f electrons of Dy are held in the core, so any band edge, level or trapping that they would bring is left out.", "Only the nearest neighbours are listed, so longer bonds may be left out.", "A shallow level's depth isn't the hybrid's own, since the model takes its mass and permittivity from the study in r²SCAN.", "The remaining notes are on the crystal's structure and ground state.", "With spin–orbit coupling a gap in r²SCAN is usually too narrow, so it needn't be nearer the real one than the gap without."], "values": {"host_band_gap_eV": 1.3, "stable_charges": [0, -1], "transition_levels": [{"charges": "0/-1", "above_valence_band_eV": 0.03, "below_conduction_band_eV": 1.28, "kind": "shallow acceptor"}]}, "structure": {"cell": {"a": 5.509, "c": 11.079}, "sites": [["Be", "2a", 0, 0, 0], ["Be", "2c", 0, 0.5, 0.25], ["Sn", "2b", 0, 0, 0.5], ["Ge", "2d", 0, 0.5, 0.75], ["As", "8g", 0.21, 0.2363, 0.1298]], "relaxed_in": "r²SCAN", "starting_structure": "a calculated one from the Open Quantum Materials Database"}, "ground_state": {"method": "r²SCAN", "program": "our DFT code", "energy_above_hull_meV_per_atom": 11, "magnetic_order": "none"}, "notes_on_the_results": {"notes": ["VASP then ran HSE06 on three of the defect's structures and on the perfect cell, with the atoms held. Those are the states that were stable in r²SCAN or might become so, and the hybrid hasn't tested any other charge. The valence-band top is the perfect cell's highest level, moved by r²SCAN's step from its k-point to the true top, and the gap of 1.3 eV is HSE06's by our DFT code. These values leave out spin–orbit coupling, which narrows the ground state's gap by 0.10 eV.", "As the Fermi level rises through the gap, the defect's charge goes from 0 to −1. (0/−1) is shallow: no deeper state of its hole was found, and a hydrogen-like model with a calculated band mass of 0.36 free-electron masses binds it by roughly 0.029 eV. No positive state was found to be stable in the gap (though the crossing (+1/−1) lies only 0.08 eV inside the valence band).", "Counting from the valence-band top, the study from r²SCAN's energies, in the same gap, has (0/−1) shallow, about 0.029 eV from the valence-band top by a hydrogen-like model.", "At a charge of −1, it has 4 As at 2.71 Å, where Sn had 4 As at 2.59 Å.", "The remaining notes are on the crystal's structure and ground state.", "At its size, the gap in r²SCAN is typically 20 to 40% too narrow, by our tests, and can be under half the real one."]}, "run_times": {"this_property": ["Our DFT code, r²SCAN single point (8 atoms, 4×4×4 k-mesh): 7 s on 4 vCPUs (AMD EPYC).", "Our DFT code, HSE06 single point with band energies (8 atoms, 5×5×5 k-mesh, bands at 2 k-points): 60 s on 16 vCPUs (AMD EPYC).", "Our DFT code, r²SCAN single point with band energies (8 atoms, 128 k-points, bands at 4 k-points): 23 s on 4 vCPUs (Intel Xeon).", "Our DFT code, r²SCAN DFPT Γ-point phonons, permittivity and Born charges with their ground state (8 atoms, 128 k-points, 432-point k-mesh for the density and further k-points of its own for the field's response): 59 s on 16 vCPUs (AMD EPYC).", "pydefect, finite-size charge corrections, 9 runs: 2 to 3 s each on 4 vCPUs, summing to 21 s.", "Its runs, timed or not, include those on the perfect crystal, and the semilocal search for the defect's structures."]}}